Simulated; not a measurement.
{"title": "A matched pair for the selective deposition of Mo: MoO₂Cl₂, with BuSH as the inhibitor, on Mo(110) and on nitrided HfO₂", "precursor": "MoO₂Cl₂ [dichlorodioxomolybdenum]", "inhibitor": "BuSH [butanethiol]", "co-reactant": "H₂ [hydrogen]", "series": ["Selective deposition: MoO₂Cl₂ [dichlorodioxomolybdenum], after BuSH [butanethiol], on two surfaces. The first is bare Mo(110), and the second is each member in turn"], "method": "Plane-wave PAW DFT, on periodic slabs. Learned potentials quenched any glass and proposed the poses and paths, and r²SCAN+rVV10 refined the lowest, so it gives the structures, bond lengths and charges. The other functionals' energies are single points on those structures, with hybrids only where the slab has a gap. A lower pose or path may exist, and only a few sorts of first reaction were searched. On a layer those were up to three sorts at what is left of the surface, and one attack on the inhibitor.", "known_errors": "Such calculations failed our test of whether they predict a measured selectivity. A kinetic rule, which we fixed beforehand, turned their energies into a call of growth on one surface, on the other, or with no selectivity. It was right for 22 of 50 published cases (44%), where always saying “no selectivity” is right for 25. Of the 25 selective cases it got 6 and had 3 backwards, and it called 9 of the other 25 selective. Where all the functionals agreed it was right for 19 of 38. On 24 further cases it got 11, as does that same guess. This tests the slabs, the energies and that rule together, and says nothing of any one energy's accuracy. The simpler comparisons of rates that are given here weren't tested themselves, and neither they nor the methods' agreement should be read as a forecast of whether or where a film grows. Each surface is one small, ideal patch, which is taken to stay as it is. A rate is that of the most reactive site that was found, however scarce, so a face with few such sites can seem as reactive as one with many. Steps, grain boundaries, dirt, later reactions, the precursor's decomposition in the gas and the growth of nuclei are left out, so a ratio of first steps' rates isn't a film's selectivity. This method's transition states missed our check against measurements: r²SCAN+rVV10 put 18 of 19, mostly of small molecules on silicon and metals, lower against the gas than experiments do, and was off by 0.38 eV on average (76% of their mean size, or 3.7 decades in a rate at 250 °C), and rev-vdW-DF2 by 0.30 eV (59%). A second check judged r²SCAN+rVV10's mean errors by pass marks that we fixed beforehand. Its measurements are mostly of small molecules, and its desorptions mostly of weakly bound ones, near 200 K. The 55 free-energy barriers to desorption from metals were 22% off, mostly too high, which passes, but is no better than guessing one value for all (rev-vdW-DF2 was 30% off, mostly too low, and misses). Without Au and Ag r²SCAN+rVV10's error is 32%, which would miss. The 31 on bare oxides and graphite were 18% off, which passes (rev-vdW-DF2 was 29% off, and misses). The 20 prefactors of desorption were 1.5 decades off, mostly too high, which only just passes, but is no better than guessing one value for all. The 16 free-energy barriers to a first reaction on metals were 26% off, mostly too low, which misses (rev-vdW-DF2 was 26% off, mostly too low, and misses). The 14 free-energy barriers to a layer's decomposition on metals were 51% off, mostly too high, which misses, and is no better than guessing one value for all (rev-vdW-DF2 was 50% off, and misses). The worst was four times too high, in a perfect layer that left its fragments no free site, and 3 more layers gave no value. The 10 chances that a precursor reacts at a collision were 4.2 decades off, too high in 8, which misses, and is no better than guessing one value for all (rev-vdW-DF2 was 4.0 decades off, too high in 8, and misses). About half of those references are our estimates from the dose that saturates a face, whereas the calculation is for its best site. The 12 chances that H₂ or CH₄ reacts at a collision with a metal were 1.6 decades off, too high in 12, which passes (rev-vdW-DF2 was 1.0 decades off, too high in 10, and passes). The 43 full layers' densities were 27% off, which misses. On metals the outcome was right for 42 of 43 molecules that react on heating, and 18 of 27 that leave whole, which misses. Another 5 of its slowest cases hadn't ended. No rate was checked for a precursor of Mo, Ru or Hf, on a native oxide, or for any precursor on a layer. The nitrided HfO₂ slab isn't in its lowest form. The values here count from the slab as it was prepared, unless they say otherwise. We didn't test whether a state has taken a lower form.", "definitions": "Energies are electronic ones, in eV, with no zero-point term. A binding energy, a top and a reaction energy count from the surface and the molecule apart, and are negative where they lie lower. A reaction's top is its highest saddle, or what stands in for one, and its products may lie higher still. Its barrier is that top above the whole molecule's bound state, as it's given. No barrier was searched between that state and the gas or a path's start, so the desorption barrier is taken as the binding's size. A reaction's values are those of the site where its path was followed, and its product may lie lower at another. A table of the fastest reaction's rates takes each method's own fastest at each temperature. But on a layer each reaction's way in from the gas was followed too, and gives the top where it's the harder step. A layer's loss counts from the intact layer, with any co-reactant apart. It's that of one of the better-held molecules, so a weaker one may go sooner, and the last ones later. A method that has no value for it is given r²SCAN+rVV10's in the fates. Those and the uptakes are a freshly dosed layer's, before any co-reactant. A star marks what is bound to the surface, and ·H a molecule or ligand that has taken up a hydrogen.", "rates": {"about": "Rates are by transition-state theory, from each named method's energies on r²SCAN+rVV10's structures, with a value for each temperature. The spread is the range of the methods' logarithms. rev-vdW-DF2 and optB88-vdW are close kin, so their agreement shows little. Gases are ideal, with their translation, rigid rotation, symmetry number and spin. Calculated vibrations are r²SCAN+rVV10's harmonic ones, of the whole molecule and of the surface's light atoms that it engages. A small imaginary one counts as real, and any under 50 cm⁻¹ is raised to that. Vibrations from the clean face are r²SCAN+rVV10's harmonic ones for the same sort of state without the inhibitor, so they leave out any entropy that crowding takes. Estimated vibrations come from a rule of ours, which turns a gas's rigid motions into soft vibrations and is fitted to calculated ones, so their prefactors are only typical ones. On 919 calculated states, most of them outside that fit, it misses the free energy's thermal part by 12% on average (about 13-fold in a rate at 280 °C), and by far more with bulky ligands, so it's shifted to match a like calculated state where there is one. Every site is taken to cover 0.2 nm², to match the calculated one, to ignore its neighbours and to trap each molecule that strikes it while it's empty. Desorption follows from that by detailed balance. “At once” marks a constant over kT/h, about 10¹³ s⁻¹, where this theory fails and no spread is given. A reaction's rate is how fast an unreacted site is converted for good, if that were its only reaction. A product can fall back until its by-product leaves, or until a further step uses it up, which is assumed to take a second. Only the time that a site spends unreacted is counted, unless a reaction's note says otherwise, so a rate can exceed that step's. A reaction with no barrier, whose product lies below the bound molecule, is taken straight from the gas, with no wait as that molecule, so its rate is an upper limit. A layer's group that leaves as a molecule counts as lost only once it's in the gas. An H atom that splits off an arriving molecule on a metal is assumed not to return. The rate includes the wait for a molecule, so it can't exceed the collisions, and methods that all reach that limit may still differ on the barrier. Tunnelling, other conformers and a weakly bound molecule's free gliding are left out, so the spread isn't the whole error. These are single steps on an ideal face, and not rates of growth.", "celsius": [250, 400, 550], "pressures_Pa": {"precursor": 10, "inhibitor": 100, "co-reactant": 100}}, "surfaces": {"Mo(110)": {"is": "bare Mo(110)", "work_function_eV": {"r²SCAN+rVV10": 4.74}}, "nitrided HfO₂": {"is": "aminated monoclinic HfO₂(001), with 3.8 bridging NH₂ and 3.8 bridging OH per nm²", "slab's_band_edges_from_the_vacuum_eV": {"r²SCAN+rVV10": {"highest_filled": -6.02, "lowest_empty": -1.75}, "HSE06-D3(BJ)": {"highest_filled": -6.7, "lowest_empty": -1.33}}}}, "precursor_on_the_clean_surfaces": {"Mo(110)": {"cell": "1.12 nm², 64 atoms before the gas, 3×3 k-points and 540 eV", "doubts": ["Some of these results are doubtful; see the notes after them."], "whole_molecule": {"held_by": "4 bonds between its Mo and the face's Mo, 4 bonds between its O and the face's Mo and 5 bonds between its Cl and the face's Mo", "shortest_distances_Å": {"its Mo to the face's Mo": 2.39, "its O to the face's Mo": 1.91, "its Cl to the face's Mo": 2.51}, "its_most_stretched_bond": "Mo–Cl, by 27%", "bader_charge_of_the_bound_molecule_e": -2.42, "binding_energy_eV": {"r²SCAN+rVV10": -5.06, "rev-vdW-DF2": -4.54, "optB88-vdW": -4.52, "spread": "0.54 eV (11%)"}, "vibrations": "calculated", "desorption": {"log10_prefactor_per_second_at_400_C": 17.6, "log10_rate_constant_per_second": {"r²SCAN+rVV10": [-30.1, -19.5, -12.7], "rev-vdW-DF2": [-25.1, -15.5, -9.5], "optB88-vdW": [-24.9, -15.4, -9.4], "spread": [5.2, 4.1]}}}, "fastest_reaction_by_r²SCAN+rVV10_at_400_C": {"equation": "MoO₂Cl₂ → MoO₂Cl* + Cl*", "doubts": ["Some of these results are doubtful; see the notes after them."], "sort": "scission of its Mo–Cl bond", "bader_charge_of_the_gas's_atoms_at_its_end_e": -2.71, "vibrations": "calculated", "notes_on_the_results": {"doubts": ["No barrier was found on the path to its product, so its rate is an upper limit.", "Its reaction energy is that of a lower form of the product, to which no way was calculated."]}}, "other_reactions": [{"equation": "MoO₂Cl₂ → MoOCl* + O* + Cl*, in which further bonds part too", "doubts": ["Some of these results are doubtful; see the notes after them."], "notes_on_the_results": {"doubts": ["Another proposed path, which might be lower, came to nothing in DFT.", "One of its bonds parts where no saddle was located, so its saddle is that of another stage.", "Bonds other than its own changed too, and the energies include that."]}}], "notes_on_the_results": {"doubts": ["The bound molecule has a bond far longer than in the gas (Mo–Cl, by 27%), so it's only loosely called whole.", "The single point of the bound molecule has a force of 0.18 eV/Å, where the run that made its structure had 0.02. That run had no spin, and the single point has moments."]}}, "nitrided HfO₂": {"cell": "1.06 nm², 128 atoms before the gas, 1×1 k-points and 540 eV", "doubts": ["Some of these results are doubtful; see the notes after them."], "whole_molecule": {"held_by": "1 bond between its Mo and the face's O, 1 bond between its Cl and the face's Hf, 1 hydrogen bond between its Cl and the face's H and 2 hydrogen bonds between its O and the face's H", "shortest_distances_Å": {"its Mo to the face's O": 1.98, "its Cl to the face's Hf": 2.71, "its Cl to the face's H": 2.44}, "its_most_stretched_bond": "Mo–Cl, by 17%", "bader_charge_of_the_bound_molecule_e": -0.25, "binding_energy_eV": {"r²SCAN+rVV10": -1.92, "rev-vdW-DF2": -1.52, "optB88-vdW": -1.68, "HSE06-D3(BJ)": -2.14, "ωB97M-V": -2.01, "spread": "0.62 eV (32%)"}, "vibrations": "calculated", "desorption": {"log10_prefactor_per_second_at_400_C": 17.7, "log10_rate_constant_per_second": {"r²SCAN+rVV10": [0.6, 4.4, 6.8], "rev-vdW-DF2": [4.5, 7.4, 9.3], "optB88-vdW": [2.8, 6.2, 8.3], "HSE06-D3(BJ)": [-1.6, 2.8, 5.5], "ωB97M-V": [-0.2, 3.8, 6.3], "spread": [6.1, 4.6, 3.8]}}}, "fastest_reaction_by_r²SCAN+rVV10_at_400_C": {"equation": "N–H* + MoO₂Cl₂ → N–MoO₂Cl* + HCl", "doubts": ["Some of these results are doubtful; see the notes after them."], "sort": "exchange of its Cl with the face's N–H", "lengths_at_its_top_Å": {"N–H, parting": 1.7, "H–Cl, forming": 1.38, "Mo–N, forming": 2.11}, "reaction_energy_with_the_by_product_in_the_gas_eV": {"r²SCAN+rVV10": -0.62, "rev-vdW-DF2": -0.32, "optB88-vdW": -0.42, "HSE06-D3(BJ)": -0.72, "ωB97M-V": -0.71, "spread": "0.40 eV (65%)"}, "desorption_barrier_of_the_by_product_eV": {"r²SCAN+rVV10": 0.65, "rev-vdW-DF2": 0.54, "optB88-vdW": 0.59, "HSE06-D3(BJ)": 0.6, "ωB97M-V": 0.54, "spread": "0.11 eV (17%)"}, "vibrations": "calculated", "log10_prefactor_per_second_at_400_C": 12.6, "notes_on_the_results": {"doubts": ["One of its bonds parts where no saddle was located, so its saddle is that of another stage."]}}, "other_reactions": [{"equation": "MoO₂Cl₂ → MoO₂Cl* + Cl*", "doubts": ["Its top is the highest structure on the lowest way through all that DFT's search calculated, and may be no true saddle."], "r²SCAN+rVV10": {"reaction_energy_eV": -1.81}, "notes_on_the_results": {"doubts": ["At 400 °C its product mostly falls back."]}}, {"equation": "O–H* + MoO₂Cl₂ → O–MoO₂Cl* + HCl", "doubts": ["Some of these results are doubtful; see the notes after them."], "r²SCAN+rVV10": {"reaction_energy_with_the_by_product_in_the_gas_eV": -0.73}, "notes_on_the_results": {"doubts": ["Another proposed path, which might be lower, came to nothing in DFT.", "Its saddle is very loose, or another motion's.", "A path with a saddle 0.55 eV lower was passed over, for its poorer product or its other stages."]}}, {"equation": "MoO₂Cl₂ → MoO₂Cl(H)* + Cl*, with what it took from the face in brackets, in which further bonds part too", "doubts": ["Some of these results are doubtful; see the notes after them."], "r²SCAN+rVV10": {"reaction_energy_eV": -1.78}, "notes_on_the_results": {"doubts": ["At 400 °C its product mostly falls back.", "Its saddle is very loose, or another motion's.", "Bonds other than its own changed too, and the energies include that.", "A path with a saddle 0.32 eV lower was passed over, for its poorer product or its other stages."]}}], "notes_on_the_results": {"doubts": ["D3's coefficients for Mo switch near these structures, by a step of about 0.11 eV for each such atom, so HSE06-D3(BJ)'s values are less sure."]}}}, "inhibitor_on_the_clean_surfaces": {"Mo(110)": {"cell": "1.12 nm², 64 atoms before the gas, 3×3 k-points and 510 eV", "whole_molecule": {"held_by": "2 bonds between its S and the face's Mo", "shortest_distances_Å": {"its S to the face's Mo": 2.42}, "bader_charge_of_the_bound_molecule_e": -0.24, "binding_energy_eV": {"r²SCAN+rVV10": -2.05, "rev-vdW-DF2": -1.85, "optB88-vdW": -1.84, "spread": "0.21 eV (10%)"}, "vibrations": "calculated", "desorption": {"log10_prefactor_per_second_at_400_C": 17.8, "log10_rate_constant_per_second": {"r²SCAN+rVV10": [-0.9, 5.9], "rev-vdW-DF2": [1.0, 4.8, 7.1], "optB88-vdW": [1.1, 4.9, 7.2]}}}, "fastest_reaction_by_r²SCAN+rVV10_at_400_C": {"equation": "BuSH → C₄H₉S* + H*", "sort": "a reaction in which its S–H bond parts", "lengths_at_its_top_Å": {"S–H, parting": 1.41}, "bader_charge_of_the_gas's_atoms_at_its_end_e": -1.1, "vibrations": "calculated and estimated", "log10_prefactor_per_second_at_400_C": 12.4}, "other_reactions": [{"equation": "BuSH → SBu* + H*, by S–H scission"}, {"equation": "BuSH → C₄H₉S* + H*, by C–H scission"}]}, "nitrided HfO₂": {"cell": "1.06 nm², 128 atoms before the gas, 1×1 k-points and 540 eV", "whole_molecule": {"held_by": "1 bond between its S and the face's Hf and 1 hydrogen bond between its S and the face's H", "shortest_distances_Å": {"its S to the face's Hf": 2.99, "its S to the face's H": 2.44}, "bader_charge_of_the_bound_molecule_e": 0.04, "binding_energy_eV": {"r²SCAN+rVV10": -0.86, "rev-vdW-DF2": -0.69, "optB88-vdW": -0.87, "HSE06-D3(BJ)": -0.96, "ωB97M-V": -0.91, "spread": "0.27 eV (31%)"}, "vibrations": "calculated", "desorption": {"log10_prefactor_per_second_at_400_C": 17.5, "log10_rate_constant_per_second": {"r²SCAN+rVV10": [10.6, 12.2, 13.1], "rev-vdW-DF2": [12.2, "at once", "at once"], "optB88-vdW": [10.4, 12.0, 13.0], "HSE06-D3(BJ)": [9.6, 11.4, 12.5], "ωB97M-V": [10.1, 11.8, 12.8], "spread": [null, null]}}}, "fastest_reaction_by_r²SCAN+rVV10_at_400_C": {"equation": "NH₂* + BuSH → SBu* + NH₃", "sort": "condensation of its S–H with the face's N–H group", "lengths_at_its_top_Å": {"S–H, parting": 1.6, "H–N, forming": 1.38, "Hf–S, forming": 2.83}, "reaction_energy_with_the_by_product_in_the_gas_eV": {"r²SCAN+rVV10": -0.08, "rev-vdW-DF2": -0.01, "optB88-vdW": -0.13, "HSE06-D3(BJ)": -0.25, "ωB97M-V": -0.08, "spread": "0.24 eV"}, "the_same_with_the_product_settled_to_a_lower_form_which_the_rates_do_not_use_eV": {"r²SCAN+rVV10": -0.25, "rev-vdW-DF2": -0.19, "optB88-vdW": -0.29, "HSE06-D3(BJ)": -0.42, "ωB97M-V": -0.25, "spread": "0.23 eV (92%)"}, "desorption_barrier_of_the_by_product_eV": {"r²SCAN+rVV10": 0.56, "rev-vdW-DF2": 0.47, "optB88-vdW": 0.5, "HSE06-D3(BJ)": 0.52, "ωB97M-V": 0.54, "spread": "0.09 eV (16%)"}, "vibrations": "calculated", "log10_prefactor_per_second_at_400_C": 12.5}, "other_reactions": [{"equation": "BuSH → SBu* + H*, by S–H scission", "doubts": ["Some of these results are doubtful; see the notes after them."], "r²SCAN+rVV10": {"reaction_energy_eV": -0.81}, "notes_on_the_results": {"doubts": ["At 400 °C its product mostly falls back.", "Its reaction energy is that of a lower form of the product, to which no way was calculated."]}}]}}, "inhibitor_layers": {"Mo(110)": {"form": "a layer of C₄H₉S from BuSH, held by S–Mo bonds (BuSH → C₄H₉S* + ½ H₂)", "molecules_in_the_cell": 9, "molecules_per_nm2": 5.9, "height_Å": 7.8, "bonds_to_the_face": {"S–Mo": {"for_each_molecule": 3.0, "mean_Å": 2.52}}, "share_of_the_face_hidden_from_above": 1.0, "widest_opening_from_above_Å": 0.0, "widest_opening_with_one_missing_Å": 0.5, "energy_of_adding_the_first_eV": {"r²SCAN+rVV10": -3.02, "rev-vdW-DF2": -2.81, "optB88-vdW": -2.8, "spread": "0.22 eV (7%)"}, "loss_by_heat": {"equation": "C₄H₉S* → C₄H₉* + S*", "doubts": ["Some of these results are doubtful; see the notes after them."], "vibrations": "calculated and estimated", "notes_on_the_results": {"doubts": ["By r²SCAN+rVV10 at 400 °C its product mostly falls back, so its rate of crossing is an upper limit on its decomposing by this path.", "In C₄H₉S* → C₄H₉* + S* nothing was followed to the gas. Its products were reached by no joined path, and may still lie far above their lowest places. So the molecule may decompose nearly as fast as it crosses that top.", "Its reaction energy is that of a lower form of the product, to which no way was calculated.", "The layer is crowded, in that its weakest molecule gains 0.7 eV less than a lone one in r²SCAN+rVV10. Any one molecule's loss can relieve that, so a fast loss may only thin the layer."]}}, "loss_by_H₂": {"equation": "C₄H₉S* + H₂ → BuSH + H*", "doubts": ["Some of these results are doubtful; see the notes after them."], "reaction_energy_with_the_by_product_in_the_gas_eV": {"r²SCAN+rVV10": 1.88, "rev-vdW-DF2": 1.78, "optB88-vdW": 2.0, "spread": "0.22 eV (12%)"}, "vibrations": "calculated", "log10_rate_per_molecule_per_second": {"r²SCAN+rVV10": [-10.2, -4.6, -2.1], "rev-vdW-DF2": [-7.8, -3.8, -1.6], "optB88-vdW": [-9.7, -5.4, -2.9], "spread": [2.4, 1.6, 1.3]}, "notes_on_the_results": {"doubts": ["Its saddle is that of one stage of the reaction, and wasn't joined to the reactants and the product, so a higher one may lie on the way.", "The saddle relaxes back to a split H₂, whose energy is known only in r²SCAN+rVV10. The other methods' rates shift that by their median difference in 35 like losses on this face.", "This is of H₂'s binding. No bound state of the whole molecule was found.", "The layer is crowded, in that its weakest molecule gains 0.7 eV less than a lone one in r²SCAN+rVV10. Any one molecule's loss can relieve that, so a fast loss may only thin the layer."]}}}, "nitrided HfO₂": {"form": "a layer of C₄H₉S from BuSH, held by S–Hf bonds, in place of some of the face's NH₂ (BuSH + NH₂* → C₄H₉S* + NH₃)", "molecules_in_the_cell": 4, "molecules_per_nm2": 3.8, "height_Å": 5.0, "bonds_to_the_face": {"S–Hf": {"for_each_molecule": 2.0, "mean_Å": 2.69}}, "share_of_the_face_hidden_from_above": 0.94, "widest_opening_from_above_Å": 0.5, "widest_opening_with_one_missing_Å": 3.0, "face's_protons_left_in_the_cell": {"O–H": 4}, "energy_of_adding_the_first_eV": {"r²SCAN+rVV10": -0.26, "rev-vdW-DF2": -0.2, "optB88-vdW": -0.31, "HSE06-D3(BJ)": -0.44, "ωB97M-V": -0.27, "spread": "0.24 eV (92%)"}, "loss_by_heat": {"equation": "C₄H₉S* + H* → BuSH", "reaction_energy_with_the_by_product_in_the_gas_eV": {"r²SCAN+rVV10": 1.84, "rev-vdW-DF2": 1.53, "optB88-vdW": 1.7, "HSE06-D3(BJ)": 2.06, "ωB97M-V": 1.98, "spread": "0.53 eV (29%)"}, "vibrations": "calculated", "notes_on_the_results": {"doubts": ["A path with a saddle 0.20 eV lower was passed over, for its poorer product or its other stages."]}}}}, "precursor_on_a_full_layer": {"nitrided HfO₂": {"note": "These take the layer as given, though r²SCAN+rVV10 doesn't show it to stay at 250 or 400 or 550 °C.", "cell": "1.06 nm², with 172 atoms in the slab and its layer, 1×1 k-points and a cutoff of 540 eV", "doubts": ["Some of these results are doubtful; see the notes after them."], "not_searched": ["The layer leaves no site for exchange of its Cl with the face's N–H.", "The clean face's reaction MoO₂Cl₂ → MoO₂Cl(H)* + Cl*, with what it took from the face in brackets, in which further bonds part too wasn't searched here.", "The clean face's reaction MoO₂Cl₂ → MoO₂Cl* + Cl* wasn't searched here."], "whole_molecule": {"held_by": "no bond or hydrogen bond, going by distances", "shortest_distances_Å": {"its Mo to an inhibitor's H": 2.92}, "height_of_its_Mo_above_the_undisturbed_layer's_highest_heavy_atom_Å": 1.6, "bader_charge_of_the_bound_molecule_e": -0.01, "binding_energy_eV": {"r²SCAN+rVV10": -0.37, "rev-vdW-DF2": -0.26, "optB88-vdW": -0.43, "HSE06-D3(BJ)": -0.43, "ωB97M-V": -0.4, "spread": "0.17 eV (46%)"}, "vibrations": "estimated", "desorption": {"log10_rate_constant_per_second": {"r²SCAN+rVV10": ["at once", "at once", "at once"], "rev-vdW-DF2": ["at once", "at once", "at once"], "optB88-vdW": ["at once", "at once", "at once"], "HSE06-D3(BJ)": ["at once", "at once", "at once"], "ωB97M-V": ["at once", "at once", "at once"]}}}, "notes_on_the_results": {"doubts": ["D3's coefficients for Mo switch near these structures, by a step of about 0.14 eV for each such atom, so HSE06-D3(BJ)'s values are less sure."]}}}, "precursor_on_a_layer_with_one_molecule_missing": {"Mo(110)": {"note": "These take the layer as given, though r²SCAN+rVV10 doesn't show it to stay at 250 or 400 or 550 °C.", "cell": "1.54 nm², with 200 atoms in the slab and its layer, 2×2 k-points and a cutoff of 540 eV", "doubts": ["Some of these results are doubtful; see the notes after them."], "not_searched": ["The products of scission of its Mo–Cl bond didn't keep their bonds as DFT relaxed them."], "whole_molecule": {"held_by": "the charge that it has traded with the surface, with no bond or hydrogen bond, going by distances", "shortest_distances_Å": {"its Mo to an inhibitor's H": 3.21}, "height_of_its_Mo_above_the_undisturbed_layer's_highest_heavy_atom_Å": 1.0, "bader_charge_of_the_bound_molecule_e": -0.6, "binding_energy_eV": {"r²SCAN+rVV10": -1.08, "rev-vdW-DF2": -0.75, "optB88-vdW": -0.92, "spread": "0.33 eV (31%)"}, "vibrations": "estimated", "desorption": {"log10_prefactor_per_second_at_400_C": 16.4, "log10_rate_constant_per_second": {"r²SCAN+rVV10": [7.4, 9.4, 10.7], "rev-vdW-DF2": [10.6, 11.9, 12.7], "optB88-vdW": [8.9, 10.6, 11.6], "spread": [3.2, 2.5, 2.0]}}}, "notes_on_the_results": {"doubts": ["The whole precursor binds more strongly once it has entered between the inhibitors, which is listed as a reaction.", "The bound precursor is partly or wholly an ion, with no bond to the face or the layer. Such ions repel, so this binding holds only for about one to a cell, and doesn't show that they would fill the sites. No hybrid checked that transfer of charge, which semilocal functionals tend to overstate."]}}, "nitrided HfO₂": {"note": "These take the layer as given, though r²SCAN+rVV10 doesn't show it to stay at 250 or 400 or 550 °C.", "cell": "1.06 nm², with 161 atoms in the slab and its layer, 1×1 k-points and a cutoff of 540 eV", "doubts": ["Some of these results are doubtful; see the notes after them."], "not_searched": ["The clean face's reaction MoO₂Cl₂ → MoO₂Cl(H)* + Cl*, with what it took from the face in brackets, in which further bonds part too wasn't searched here.", "The clean face's reaction MoO₂Cl₂ → MoO₂Cl* + Cl* wasn't searched here."], "whole_molecule": {"held_by": "bonding of its Mo to an inhibitor's S, bonding of its Mo to the face's O, bonding of its Cl to the face's Hf, hydrogen bonding of its O to the face's H and hydrogen bonding of its Cl to the face's H", "shortest_distances_Å": {"its Cl to the face's Hf": 2.8, "its Mo to the face's O": 2.27, "its Mo to an inhibitor's S": 2.54}, "height_of_its_Mo_above_the_undisturbed_layer's_highest_heavy_atom_Å": -2.3, "bader_charge_of_the_bound_molecule_e": -0.3, "binding_energy_eV": {"r²SCAN+rVV10": -1.63, "rev-vdW-DF2": -1.32, "optB88-vdW": -1.54, "HSE06-D3(BJ)": -1.9, "ωB97M-V": -1.75, "spread": "0.58 eV (36%)"}, "vibrations": "estimated", "desorption": {"log10_prefactor_per_second_at_400_C": 18.3, "log10_rate_constant_per_second": {"r²SCAN+rVV10": [2.8, 6.3, 8.5], "rev-vdW-DF2": [5.9, 8.7, 10.4], "optB88-vdW": [3.6, 6.9, 9.0], "HSE06-D3(BJ)": [0.2, 4.3, 6.8], "ωB97M-V": [1.7, 5.4, 7.7], "spread": [5.7, 4.4, 3.6]}}}, "fastest_reaction_by_r²SCAN+rVV10_at_400_C": {"equation": "[C₄H₉S]* + MoO₂Cl₂ → Cl* + [C₄H₉S]MoO₂Cl, where the inhibitor's group is in square brackets", "doubts": ["Some of these results are doubtful; see the notes after them."], "sort": "an attack at the S that anchors the inhibitor, with a ligand going to the face's Hf", "reaction_energy_with_the_by_product_in_the_gas_eV": {"r²SCAN+rVV10": 0.0, "rev-vdW-DF2": 0.0, "optB88-vdW": 0.12, "HSE06-D3(BJ)": 0.12, "ωB97M-V": 0.12, "spread": "0.12 eV"}, "vibrations": "estimated", "notes_on_the_results": {"doubts": ["Its energy rises all the way to its products, with no transition state.", "The surface without what leaves was built afresh from the undisturbed layer, which gave a lower form than the search's own. No path to that form was searched."]}}, "other_reactions": [{"equation": "N–H* + MoO₂Cl₂ → N–MoO₂Cl* + HCl", "doubts": ["Some of these results are doubtful; see the notes after them."], "r²SCAN+rVV10": {"reaction_energy_with_the_by_product_in_the_gas_eV": -0.39}, "notes_on_the_results": {"doubts": ["Other bonds changed too, or an inhibitor was pushed up, and the energies include that."]}}], "notes_on_the_results": {"doubts": ["D3's coefficients for Mo switch near these structures, by a step of about 0.14 eV for each such atom, so HSE06-D3(BJ)'s values are less sure."]}}}, "comparison": {"about": "These are calculated steps on ideal slabs, and no forecast of whether or where a film grows, even where the methods agree. A rule that we built on such steps called 22 of 50 published cases of selective deposition rightly (44%), where always saying “no selectivity” gets 25. What follows comes from the same states as the rates above. The precursor's uptake is how often an empty site gains it for at least a second. Where the bound molecule stays that long, every collision is assumed to count, less any that a calculated saddle before that state turns back. Otherwise it's the collisions times the chance of its likeliest reaction that leaves its central atom there. It has a range where a product can fall back or carry that atom off, or where the whole molecule, if it ignored its neighbours, would fill most sites but leaves within a second, as the further step that uses that state up takes a second or no time. Where r²SCAN+rVV10 has a by-product leave within that second, its calculated exit is the further step, and gives no range. By our own criterion the inhibitor stays where a lone molecule takes the layer's form within 100 s at 100 Pa, and then can't return to the gas within a second. A form that loses an H to a metal, or an acidic one to a bare metallic nitride's N or a metal's adsorbed O (whose hop to the metal is assumed), stays instead unless it's over 0.2 eV uphill in free energy, with that H adsorbed or gone as H₂ at 0.1 Pa, and always where we lack the H's energy. The layer is then taken to be complete, unless heat removes one of its molecules, or takes one over the top of a scission on a metal (other than a β hydrogen's), within a second, which may only thin it, and the precursor then has no rate. Nor has it where a form that wouldn't last crosses such a top, or loses one of two fragments other than H, sooner than it returns to the gas. Otherwise, where no form stays the surface is taken to be clean, though a few molecules may still break there, and where only another form does, whose layer wasn't calculated, the precursor has no rate. A layer is full by our own cut-off on what a further molecule gains, and a missing molecule's site is as it was before the inhibitor came. Further bonds, cross-links and reactions of a molecule's leftover ligands are left out, and only a few sorts of loss were searched. A form that has given off a by-product is assumed not to return, though on a hydroxylated oxide it might, by taking a neighbouring OH's proton.", "the_inhibitor's_fate": {"Mo(110)": {"r²SCAN+rVV10": ["thins or decomposes", "thins or decomposes", "thins or decomposes"], "rev-vdW-DF2": ["thins or decomposes", "thins or decomposes", "thins or decomposes"], "optB88-vdW": ["thins or decomposes", "thins or decomposes", "thins or decomposes"]}, "nitrided HfO₂": {"r²SCAN+rVV10": ["thins or decomposes", "thins or decomposes", "thins or decomposes"], "rev-vdW-DF2": ["thins or decomposes", "thins or decomposes", "thins or decomposes"], "optB88-vdW": ["thins or decomposes", "thins or decomposes", "thins or decomposes"], "HSE06-D3(BJ)": ["thins or decomposes", "thins or decomposes", "thins or decomposes"], "ωB97M-V": ["thins or decomposes", "thins or decomposes", "thins or decomposes"]}}, "log10_of_the_precursor's_uptake_on_Mo(110)_over_that_on_nitrided HfO₂": {"without the inhibitor": {"r²SCAN+rVV10": [0.0, 0.0, 0.3], "rev-vdW-DF2": [0.9, "0.0 to 1.8", "0.2 to 2.3"], "optB88-vdW": [0.1, 0.6, "0.0 to 1.2"], "spread": [0.9, 1.8, 2.0]}}, "at_400_C": {"without the inhibitor": "By r²SCAN+rVV10, on Mo(110) the precursor binds by 5.1 eV and stays, and is assumed to be taken up at every collision, which is an upper limit, as any barrier on its way in is left out. On Mo(110) its bound state already has a bond far longer than in the gas, and so is partly reacted. On nitrided HfO₂ the precursor is taken up by reacting (N–H* + MoO₂Cl₂ → N–MoO₂Cl* + HCl), at about 10^4 s⁻¹. On nitrided HfO₂ part of that reaction's way has no calculated top, so the rate may be too high. Its calculated uptake is within tenfold on the two by r²SCAN+rVV10 and optB88-vdW, but left undecided between the two by rev-vdW-DF2. It's over 1 s⁻¹ on both by all 3 methods."}}, "run_times": {"about": "Measured hours of all the calculations that this pair draws on, most of which other records share. A card is a GPU.", "programs": ["dft", "dft", "PET-MAD-S 1.6.0", "dft-python", "simple-dftd3 1.7"], "r²SCAN+rVV10": {"core_hours": 2395.25}, "rev-vdW-DF2": {"core_hours": 291.52}, "optB88-vdW": {"core_hours": 329.6}, "HSE06-D3(BJ)": {"core_hours": 317.34}, "ωB97M-V": {"core_hours": 786.33}, "searches, and other runs": {"core_hours": 928.76, "card_hours": 0.42}}}